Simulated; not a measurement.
{"formula": "Cs4OsH6", "space_group": "Im-3m", "property": "electric field gradients and quadrupole couplings", "method": {"name": "r²SCAN+rVV10", "program": "dft", "known_error": "In our tests on 74 crystals, none a known magnet or with a U, 83 quadrupole couplings lay typically 10% from the measured ones, but small ones can be far off, and in four salts with nearly degenerate d orbitals Fe's Mössbauer splittings were mostly 1.6 to 3 times too large."}, "notes": ["The gradients are for atoms at rest. Vzz is the tensor's principal value of largest size. A coupling is the size of eQVzz/h, for the isotope's tabulated quadrupole moment Q (Stone, IAEA, INDC(NDS)-0833, 2021).", "Spin–orbit coupling is left out, which can move the gradients at and beside Os. In our tests it moved some heavy elements' by next to nothing, and Bi's in Bi₂Se₃ by over half.", "Our tests had no ²H.", "The remaining notes are on the crystal's structure and ground state.", "r²SCAN+rVV10 can give a metal moments that are too large, or that the real one lacks, and can choose the wrong order."], "caution": "Some of these results are doubtful; see the notes after them.", "structure": {"cell": {"a": 8.511}, "sites": [["Cs", "8c", 0.25, 0.25, 0.25], ["Os", "2a", 0, 0, 0], ["H", "12e", 0.2057, 0, 0]], "relaxed_in": "r²SCAN+rVV10", "starting_structure": "a calculated one, made by putting other elements into a structure from the Materials Project or the Crystallography Open Database and relaxing it with the learned potential PET-OMat"}, "values": {"sites": {"Cs": {"Vzz_1e21_V_per_m2": -32.8, "asymmetry": 0.01, "Vzz_axis": "along ⟨111⟩", "isotope": "133Cs", "quadrupole_coupling_size_MHz": 2.72, "highest_NQR_line_MHz": 0.583}, "Os": {"Vzz_1e21_V_per_m2": null}, "H": {"Vzz_1e21_V_per_m2": 0.98, "asymmetry": 0.04, "isotope": "2H", "quadrupole_coupling_size_MHz": 0.068, "highest_NQR_line_MHz": 0.051}}}, "ground_state": {"method": "r²SCAN+rVV10", "program": "dft", "energy_above_hull_meV_per_atom": 146, "magnetic_order": "ferromagnetic", "kind_of_order_is_decided_in_this_method": false}, "notes_on_the_results": {"notes": ["In 10²¹ V/m², Vzz comes out as −17.7 (asymmetry 0.03) at Os. That isn't given as a value, since this run lacks the harder PAW data that we use for that element.", "Among the atoms of Cs, Vzz lies along 4 different directions.", "At H, a coarser mesh of k-points may change the gradient by up to a quarter, or by 0.04 × 10²¹ V/m² where it is small.", "The gradients are those of the magnetic state, whose order, uneven filling of the orbitals or slight distortion can give a site a gradient or an asymmetry that the structure's symmetry forbids. Where it makes a site's atoms differ, the largest is given. Vzz runs from −32.8 to −31.4 at Cs. An NQR line leaves out the hyperfine field of that order, which would split it.", "The remaining notes are on the crystal's structure and ground state.", "Another structure of this formula, one built by analogy with a form of Li₄OsH₆, in space group R-3c, lies 56 meV per atom below the crystal.", "The magnetic order is undecided, since the lowest states are too close to rank with confidence.", "A distortion to a lower symmetry strains the crystal by up to 1.0% and shifts atoms by up to 0.02 Å, which is averaged out in the structure that is given.", "Spin–orbit coupling takes the ground state's largest spin moment from 0.20 to 0.12 μB."]}, "run_times": {"this_property": ["r²SCAN+rVV10 single point with electric field gradients, 2 runs (22 atoms, spin-polarised): 24 s (144 k-points) and 2.2 min (360 k-points) on 16 vCPUs."]}}